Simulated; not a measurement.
{"formula": "LaMg2Ni9", "space_group": "R-3m", "property": "phonon spectrum", "method": {"name": "harmonic phonons by finite displacements in r²SCAN", "program": "The DFT code for the forces and phonopy 4.13 for the interpolation, with our own scripts for the force constants and sums", "known_error": "In our tests on crystals that r²SCAN makes magnetic metals, the highest optical frequency at Γ, without any longitudinal shift, was typically 4% from the measured one and at worst 19% (12 crystals), but it gave a stable ferromagnet (hcp Co) a large imaginary mode in two programs."}, "notes": ["The force constants are from frozen waves at 8 distinct wavevectors, on a superlattice that is at least 19 Å across.", "The electrons are smeared by 0.15 eV, which weakens any anomaly that comes from the Fermi surface.", "The sums over the modes are given whether or not the crystal survives to each temperature, and leave out anharmonicity, thermal expansion, the electrons' part and the spins' part.", "The k-points can move a metal's low modes far: in our tests a denser mesh raised one by half in one metal, and made a large imaginary one real in another.", "The spectrum is that of this magnetic state, and weak moments that the real metal lacks could hide an instability.", "An instability that the Fermi surface causes between the calculated wavevectors could be missed, as could a weak one to a uniform strain.", "The Debye temperature is that of a Debye spectrum with the same mean frequency, and can lie far from the usual one, which rests on the sound waves.", "The dispersion's lines are in the reciprocal axes of the conventional cell, and run from Γ up to the wave that doubles the primitive cell. A point with * is interpolated, which is least sure for the lowest branches, and can make a real mode imaginary.", "Wavevectors q are in the reciprocal axes of the conventional cell."], "caution": "Some of these results are doubtful; see the notes after them.", "structure": {"cell": {"a": 4.866, "c": 23.522}, "sites": [["La", "3a", 0, 0, 0], ["Mg", "6c", 0, 0, 0.1451], ["Ni", "3b", 0, 0, 0.5], ["Ni", "6c", 0, 0, 0.3337], ["Ni", "18h", 0.1652, 0.8348, 0.248]], "relaxed_in": "r²SCAN", "starting_structure": "a measured one from the Crystallography Open Database"}, "values": {"has_imaginary_modes": false, "highest_frequency_cm-1": 329, "optical_frequencies_at_gamma_cm-1": [101, 105, 105, 108, 108, 120, 120, 138, 140, 154, 154, 168, 168, 183, 183, 191, 203, 203, 206, 206, 206, 228, 230, 230, 240, 243, 243, 246, 271, 271, 271, 311, 323], "frequencies_at_zone_boundary_cm-1": {"q = (0, 0, 3/2)": [53, 53, 69, 69, 89, 110, 110, 120, 126, 126, 137, 138, 139, 160, 160, 168, 168, 187, 187, 197, 197, 197, 206, 206, 231, 231, 235, 243, 243, 246, 258, 269, 271, 271, 298, 329], "q = (0, 1/2, 1)": [69, 88, 104, 106, 109, 119, 121, 128, 133, 135, 140, 149, 160, 163, 167, 168, 171, 188, 196, 198, 198, 203, 203, 212, 223, 225, 230, 230, 235, 256, 260, 268, 275, 276, 278, 311], "q = (1/2, 0, 1/2)": [72, 89, 92, 97, 108, 112, 119, 136, 140, 148, 152, 152, 156, 156, 163, 164, 171, 189, 191, 198, 202, 205, 206, 210, 217, 226, 229, 235, 241, 245, 261, 268, 270, 275, 287, 310]}, "dispersion_cm-1": {"(ζ, 0, 0)": {"ζ = 0": [0, 0, 0, 101, 105, 105, 108, 108, 120, 120, 138, 140, 154, 154, 168, 168, 183, 183, 191, 203, 203, 206, 206, 206, 228, 230, 230, 240, 243, 243, 247, 271, 271, 271, 311, 323], "ζ = 3/4": [55, 70, 84, 95, 101, 112, 120, 129, 130, 140, 144, 150, 153, 156, 166, 168, 171, 185, 187, 195, 196, 200, 205, 208, 224, 226, 232, 238, 240, 250, 257, 264, 273, 274, 294, 322], "ζ = 3/2": [69, 88, 104, 106, 109, 119, 121, 128, 133, 135, 140, 149, 160, 163, 167, 168, 171, 188, 196, 198, 198, 203, 203, 212, 223, 225, 230, 230, 235, 256, 260, 268, 275, 276, 278, 311]}, "(ζ, ζ, 0)": {"ζ = 0": [0, 0, 0, 101, 105, 105, 108, 108, 120, 120, 138, 140, 154, 154, 168, 168, 183, 183, 191, 203, 203, 206, 206, 206, 228, 230, 230, 240, 243, 243, 247, 271, 271, 271, 311, 323], "ζ = 1/3*": [81, 86, 91, 113, 114, 124, 129, 140, 141, 143, 147, 148, 153, 162, 163, 172, 172, 184, 189, 192, 204, 207, 208, 213, 214, 224, 227, 230, 243, 258, 262, 262, 276, 276, 277, 308], "ζ = 1/2": [69, 88, 104, 106, 109, 119, 121, 128, 133, 135, 140, 149, 160, 163, 167, 168, 171, 188, 196, 198, 198, 203, 203, 212, 223, 225, 230, 230, 235, 256, 260, 268, 275, 276, 278, 311]}, "(0, 0, ζ)": {"ζ = 0": [0, 0, 0, 101, 105, 105, 108, 108, 120, 120, 138, 140, 154, 154, 168, 168, 183, 183, 191, 203, 203, 206, 206, 206, 228, 230, 230, 240, 243, 243, 247, 271, 271, 271, 311, 323], "ζ = 3/4*": [31, 31, 61, 88, 88, 101, 112, 112, 123, 123, 138, 140, 157, 157, 168, 168, 173, 184, 184, 199, 201, 201, 206, 206, 230, 230, 231, 243, 243, 246, 252, 269, 271, 271, 304, 327], "ζ = 3/2": [53, 53, 69, 69, 89, 110, 110, 120, 126, 126, 137, 138, 139, 160, 160, 168, 168, 187, 187, 197, 197, 197, 206, 206, 231, 231, 235, 243, 243, 246, 258, 269, 271, 271, 298, 329]}}, "density_of_states": {"bin_width_cm-1": 20, "percent_of_modes": [0, 0, 1, 3, 5, 8, 8, 13, 8, 10, 10, 12, 6, 9, 2, 2, 1]}, "mean_frequency_cm-1": 185, "mean_frequency_by_element_cm-1": {"La": 111, "Mg": 227, "Ni": 184}, "debye_temperature_of_the_mean_frequency_K": 355, "widest_gap_cm-1": 0, "zero_point_energy_meV_per_atom": 34.4, "vibrational_free_energy_meV_per_atom": {"50 K": 34, "100 K": 31, "200 K": 15, "298 K": -11, "600 K": -136, "1000 K": -359}, "vibrational_entropy_J_per_K_mol_atoms": {"50 K": 2.1, "100 K": 8.8, "200 K": 21.5, "298 K": 30.4, "600 K": 47.2, "1000 K": 59.8}, "isochoric_heat_capacity_J_per_K_mol_atoms": {"50 K": 5.3, "100 K": 14.4, "200 K": 21.3, "298 K": 23.2, "600 K": 24.5, "1000 K": 24.8}, "isochoric_specific_heat_at_298_K_J_per_g_K": 0.389, "mean_on_site_force_constant_N_per_m": {"La": 115, "Mg": 77, "Ni": 129}, "rms_displacement_along_one_axis_at_298_K_Å": {"La": 0.08, "Mg": 0.089, "Ni": 0.078}, "rms_displacement_along_one_axis_at_0_K_Å": {"La": 0.035, "Mg": 0.057, "Ni": 0.042}, "rms_displacement_by_axis_at_298_K_Å": {"La": {"c": 0.083, "perpendicular to c": 0.078}, "Mg": {"c": 0.087, "perpendicular to c": 0.09}, "Ni": {"c": 0.073, "perpendicular to c": 0.081}}}, "ground_state": {"method": "r²SCAN", "program": "dft", "energy_above_hull_meV_per_atom": 8, "magnetic_order": "ferromagnetic"}, "notes_on_the_results": {"notes": ["Those differ slightly, which adds to the error of any difference between the runs, and can by itself fail a check.", "The zone's boundary is listed only where a wave doubles the cell. The softest mode there has 65% of its kinetic energy on Ni and 35% on La, and moves the atoms mostly perpendicular to c. La moves furthest.", "The spectrum has no gap wider than 6 cm⁻¹.", "The forces are those of its calculated ferromagnetic order at 0 K.", "The remaining notes are on the crystal's structure and ground state.", "DFT often gives a metal weak moments that the real one lacks, so this one's may not be real."]}, "run_times": {"this_property": ["r²SCAN single point, 76 runs (spin-polarised): from 30 s (12 atoms, 512 k-points) to 13 min (48 atoms, 128 k-points) on 16 vCPUs (AMD EPYC), summing to 7.2 h.", "r²SCAN single point, 8 runs (48 atoms, 128 k-points, spin-polarised): 84 to 97 min each on 16 vCPUs (AMD EPYC), summing to 12 h.", "phonopy, phonon spectrum and thermal properties from given force constants (12 atoms): 2 s on 4 vCPUs (Intel Xeon).", "phonopy, phonon density of states from given force constants (12 atoms): 2 s on 4 vCPUs (Intel Xeon).", "phonopy, phonon dispersion from given force constants (12 atoms): 1 s on 4 vCPUs (Intel Xeon).", "Together these used 302 vCPU-hours."]}}